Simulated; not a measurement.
{"formula": "CrB2", "space_group": "P6/mmm", "property": "magnetic moments under pressure", "method": {"name": "r²SCAN, from cells of slightly less and more volume with the shape and atoms relaxed, at 0 K", "program": "dft", "known_error": "In our tests of r²SCAN on three strongly magnetic metals, the net moment's fall with pressure was within 12% of the measured one in two of them, but three times too small in YFe₂, and in 29 crystals whose d ln m/d ln V was 1 or more, another meta-GGA found no magnetic order in half, and typically differed by a factor of two in the rest."}, "notes": ["r²SCAN can give V, Cr or Mn moments that are too large, or that the real metal lacks, and may then make it far too soft. In one test, on ten metals in which a third or more of the atoms were of those elements and had at least 1 μB, three bulk moduli were 24 to 43% below the measured ones, and the rest within 18%.", "The remaining notes are on the crystal's structure and ground state.", "A non-collinear magnetic order, of which none was calculated, may be lower.", "r²SCAN can give a metal moments that are too large, or that the real one lacks, and can choose the wrong order."], "caution": "The crystal's structure or ground state is in some doubt; see the notes after the results.", "structure": {"cell": {"a": 2.964, "c": 3.082}, "sites": [["Cr", "1a", 0, 0, 0], ["B", "2d", "1/3", "2/3", 0.5]], "relaxed_in": "r²SCAN", "starting_structure": "a measured one from the Crystallography Open Database"}, "values": {"log_moment_slope_with_log_volume": 2.05, "hydrostatic_bulk_modulus_GPa": 222}, "measured": ["The measured bulk modulus is 240.2 GPa, at 300 K, from the elastic constants, on a single crystal (Okamoto et al., Acta Materialia, 2010).", "Crystals usually soften as they warm, so a modulus that is measured at room temperature tends to lie below the true one at 0 K.", "Measured: bulk modulus 228 GPa."], "ground_state": {"method": "r²SCAN", "program": "dft", "energy_above_hull_meV_per_atom": 0, "magnetic_order": "antiferromagnetic"}, "notes_on_the_results": {"notes": ["With 2% less and more volume (steps of 0.02 in ln V), and the shape and atoms relaxed, in the same magnetic order, the pressure changes by +4.64 and −4.24 GPa, which is a bulk modulus of 222 GPa. Each 1% of volume changes a by 0.27%, as a mean over directions in its plane, and c by 0.46%.", "The integral of the spin density's size, which is 0.74 μB per atom, changes by −4.12% when squeezed and by +4.07% when stretched, so d ln m/d ln V is 2.05.", "The remaining notes are on the crystal's structure and ground state.", "In its magnetic order, a distortion strains the crystal by up to 0.5%, which is averaged out in the structure that is given."]}, "run_times": {"this_property": ["r²SCAN relaxation in a fixed cell, 6 runs (6 atoms, 1,848 k-points, spin-polarised): from 11 s (1 step) to 34 s (3 steps) on 16 vCPUs, summing to 2.6 min."]}}